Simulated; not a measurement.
{"formula": "Li4Tb3BiSe8", "space_group": "R-3m", "property": "refractive index and optical absorption", "method": {"name": "r²SCAN by independent particles, moved to HSE06's gap, without excitons, local fields, phonons or spin–orbit coupling", "program": "Our DFT code (and our DFT code for the ground state's spin–orbit coupling)", "known_error": "We have no test with 4f electrons held in the core, and in our tests on 54 other crystals with direct gaps over 1.2 eV, it missed the refractive index measured below the gap by 3% on average."}, "notes": ["If p, d or f levels of Bi form a band edge, spin–orbit coupling mixes them, which can brighten a weak or forbidden transition, though not one that parity forbids, and can shrink the spread between polarisations. The 4f electrons of Tb are held in the core, so every transition from or to them is missing, and the real crystal can absorb light below these onsets.", "The onsets share the error of HSE06's gap. In our tests on 56 compounds of Tl, Pb or Bi, HSE06 without spin–orbit coupling missed the measured gap by 0.5 eV on average, and was usually too wide.", "The remaining notes are on the crystal's structure and ground state.", "Tb is calculated as trivalent, with its 4f electrons held in the core, so their moment and levels are left out. Its PAW file is pslibrary's, regenerated with an added f projector that was set by agreement with VASP.", "Without spin–orbit coupling, the gap in r²SCAN of a compound of Pb, Bi or Po can be far wider than the real one, as it is in PbTe and Bi₂Te₃.", "With spin–orbit coupling a gap in r²SCAN is usually too narrow, so it needn't be nearer the real one than the gap without."], "values": {"refractive_index_at_long_wavelengths": 2.65, "electronic_permittivity": 7.03, "refractive_index_at_589_nm": 2.88, "refractive_index_at_589_nm_by_polarisation": {"across c": 2.94, "along c": 2.78}, "birefringence_at_long_wavelengths": 0.117, "birefringence_at_589_nm": 0.163, "abbe_number": null, "onset_of_direct_absorption_at_1_per_μm_eV": 2.91, "onset_above_band_gap_eV": 0.35, "onset_of_direct_absorption_at_10_per_μm_eV": 3.45, "direct_absorption_at_589_nm_per_μm": 0, "efficiency_of_an_ideal_solar_cell_0.5_μm_thick_by_direct_absorption_percent": 5.0}, "structure": {"cell": {"a": 8.183, "c": 19.551}, "sites": [["Li", "3a", 0, 0, 0], ["Li", "9e", 0.5, 0, 0], ["Tb", "9d", 0.5, 0, 0.5], ["Bi", "3b", 0, 0, 0.5], ["Se", "6c", 0, 0, 0.2502], ["Se", "18h", 0.1644, 0.8356, 0.0816]], "relaxed_in": "r²SCAN", "starting_structure": "a calculated one from the Alexandria database"}, "ground_state": {"method": "r²SCAN", "program": "Our DFT code, and our DFT code for spin–orbit coupling", "energy_above_hull_meV_per_atom": 4, "magnetic_order_without_4f_moments": "none"}, "notes_on_the_results": {"notes": ["Every transition is moved up by 0.42 eV, which makes the least direct gap 2.71 eV, as in HSE06. The band gap in HSE06 is 2.57 eV, and without phonons nothing is absorbed between the two. The calculated cell is nearly 4 copies of a smaller one, whose bands it folds together, so the least direct gap here may be an indirect gap of that smaller cell.", "The transition across r²SCAN's least direct gap, at Γ in this cell's folded zone, is weak: its Kane energy 2|p|²/m is 0.06 eV, as a mean over polarisations (0.09 across c and 0.00 along c). That is summed over the 2 transitions within about 0.03 eV of the lowest. The first transition at that point whose mean Kane energy is 1 eV or more lies 0.17 eV higher.", "Some polarisation reaches 1 per μm at 2.90 eV, and at 3.01 eV all of them do, a spread of 0.12 eV. By axis, it is first reached at 2.90 eV across c and 3.01 eV along c.", "Up to 10 eV, the mean ε₂, smoothed by 0.1 eV, has peaks of 15 at 4.1 eV and 9.1 at 6.4 eV.", "The mean index rises by 0.2197 from 656 to 486 nm, for an Abbe number of 8.6, which doesn't count, since the crystal absorbs at or near those wavelengths.", "The mean indices, the absorption, its onsets and the efficiency are from n and k averaged over the three principal polarisations, whose permittivities are the eigenvalues of the complex tensor. The electronic permittivity is the mean of those eigenvalues in the static limit, and so needn't be the mean index squared.", "Sunlight (AM1.5G) offers 5.4 mA/cm² above the band gap of 2.57 eV, of which a film 500 nm thick on a mirror, with no reflection at its front, absorbs 2.4 by direct transitions. With only the radiative loss of a perfect absorber with that gap, a film's efficiency would be 5.0%.", "Spin–orbit coupling, which is left out, narrows the band gap by an estimated 0.35 eV, and may move the onsets by as much. A solar cell's efficiency could be far from this one. That estimate is from r²SCAN's gaps with and without the coupling, in our DFT code.", "The remaining notes are on the crystal's structure and ground state.", "The earlier builds can't add it with PAW files that hold 4f electrons in the core. The two runs' gaps are 1.88 eV with the coupling and 2.23 eV without it, and the gap that is given adds that change to the ground state's own."]}, "run_times": {"this_property": ["Our DFT code, HSE06 single point with band energies (16 atoms, 3×3×3 k-mesh, bands at 3 k-points): 2.4 min on 16 vCPUs (Intel Xeon).", "Our DFT code, r²SCAN single point with independent-particle optics (16 atoms, 4×4×4 k-mesh, 179 bands, k·p interpolation between the k-points): 2.1 min on 4 vCPUs (Intel Xeon).", "Our DFT code, r²SCAN single point with independent-particle optics (16 atoms, 4×4×4 k-mesh, 1 k-point for the optics, 43 empty bands): 42 s on 4 vCPUs (Intel Xeon).", "Together these used 49 vCPU-minutes."]}}